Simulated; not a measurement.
{"formula": "MoPd4Pt3", "space_group": "Pmmn", "property": "Bader charges", "method": {"name": "r²SCAN, with Bader's analysis of the density", "program": "our DFT code", "known_error": "In our tests on over 100 crystals, our DFT code's and VASP's mean charges of an element differed by 0.01 e in the median, and by about 0.3 e at most, in perchlorates, where our DFT code's match a calculation with all the electrons."}, "notes": ["Sites are numbered by element in the order of the structure's list, and are given only where an element's atoms differ by 0.05 e or more.", "A Bader charge is not an oxidation state: in a salt it's usually smaller, and in an alloy it also counts how the atoms share the space.", "Our own script averages the atoms' charges, and gives any maximum of the density on a bond between two like atoms of a non-metal or metalloid to those atoms.", "Electrons between the atoms, as in an electride, count as an atom's unless the density has a maximum there.", "The values leave out spin–orbit coupling."], "values": {"mean_charges_e": {"Mo": 1.27, "Pd": -0.06, "Pt": -0.34}, "charges_of_unlike_sites_e": {"Pd1": 0.0, "Pd2": -0.15, "Pd3": -0.05, "Pt1": -0.29, "Pt2": -0.37}, "mean_basin_volumes_Å3": {"Mo": 12.4, "Pd": 14.9, "Pt": 16.1}}, "structure": {"origin_choice": 2, "cell": {"a": 3.919, "b": 7.882, "c": 7.784}, "sites": [["Mo", "2a", 0.25, 0.25, 0.1193], ["Pd", "2a", 0.25, 0.25, 0.6243], ["Pd", "2b", 0.25, 0.75, 0.6314], ["Pd", "4e", 0.25, 0.0018, 0.3723], ["Pt", "2b", 0.25, 0.75, 0.1212], ["Pt", "4e", 0.25, 0.5048, 0.8761]], "relaxed_in": "r²SCAN", "starting_structure": "a calculated one from the Alexandria database"}, "ground_state": {"method": "r²SCAN", "program": "our DFT code", "energy_above_hull_meV_per_atom": 6, "magnetic_order": "none"}, "run_times": {"this_property": ["Our DFT code, r²SCAN single point with Bader charges (16 atoms, 400 k-points): 21 s on 16 vCPUs (Intel Xeon)."]}}